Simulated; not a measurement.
{"property": "core-level binding energies and their shifts (XPS)", "molecule": "SnMe(NMe2)3", "molecule_name": "tris(dimethylamido)(methyl)tin", "structure_from": "One conformer of a single free molecule, which r²SCAN+rVV10 in our DFT code relaxed from the learned potential OrbMol's. Some such vapours are largely dimers, and some of these compounds may never have been made.", "series": ["Core levels of compounds of Sn, as free molecules, changing the ligands"], "definition": "A binding energy is the energy that takes one electron out of that atom's core shell, with the other electrons relaxed and the nuclei held, as in the main line of an X-ray photoelectron spectrum (XPS). It counts from the vacuum level. A shift is this line less the other, so that a positive one is a higher binding energy. Its initial-state part is the change in the depth of the shell's Kohn–Sham level without a hole, and its final-state part is the rest, which is negative where the hole is better screened. Satellites, multiplets and vibrations are left out.", "method": "Plane-wave PAW DFT in VASP 6.6.1, in r²SCAN, HSE06, RPBE and PBEsol, all on that one structure, with a cutoff of 450 eV, real-space projectors, Gaussian smearing of 0.05 eV and a cube 18 Å wide, with the Coulomb kernel cut off. The PAW files are Sn_d, C, H and N_GW. Each energy is the difference of two self-consistent total energies, with and without the hole (ΔSCF). The hole is spherical and has no spin, and the rest of the core is frozen. The runs have no spin. The electron leaves the molecule. With a hole the bands' fillings are held, with few or no empty bands, so VASP's warnings of too few bands and of their order are expected. The energy is minimised until a step gains under 3 meV, or for at most 40 steps (twice, if those still gain over 30), in PBEsol from the ground state's orbitals, and then in each other functional from the last one's. That aims at the state which grows out of the ground state, though where the hole pulls an empty level down, electrons can drift into it. Charges are Bader's, from critic2, and count the hole's own. They're only a rough guide to a shift, since a hole makes its atom's basin swell, and the border between two atoms of one element moves easily.", "scale": "The calculation gives only differences, so each functional is made to match one measured line of each element, which no shift depends on: Sn 3d5/2 at 484.9 eV from the Fermi level in white tin (as given by the X-Ray Data Booklet), with HSE06 made to match r²SCAN on SnMe4 gas instead; C 1s at 290.84 eV in CH4 gas (as given by Wang and Chong, 2025); N 1s at 405.52 eV in NH3 gas (as given by Jana and Herbert, 2023). ", "known_errors": "Our lab check was on free molecules. r²SCAN missed 90 measured shifts between two gases or two atoms of one by 0.14 eV on average, or 7% of their mean size (HSE06 by 0.16 eV, RPBE by 0.21 eV and PBEsol by 0.17 eV), and by 0.8 at most, and had the right sign in 86 of the 86 of 0.2 eV or more. That met our own marks. The scale of Sn is set in a metallic crystal, and carries over to other materials less well. On such scales r²SCAN's binding energies of gases were off from measurements by -0.1 to +0.1 eV for Sn, -1.2 to -0.3 eV for Ti, -1.1 to -0.3 eV for Cr, +0.3 to +0.4 eV for Fe and +0.2 to +0.9 eV for Co (at most 0.3%), and no other element was tested. A distance between such a line and another element's has that error too, and shifts between like compounds should be surer. On the molecules by which we chose the PAW files, r²SCAN's shifts differed on average from those of all-electron PySCF, whose whole core relaxes, by 0.03 eV for Sn (1%; 5 molecules; 0.17 eV in the final-state part alone), 0.05 eV for C (1%; 10 molecules; 0.03 eV in the final-state part alone) and 0.04 eV for N (1%; 8 molecules; 0.02 eV in the final-state part alone). A line also depends on its structure: bonds 0.02 Å shorter moved one molecule's Hf 4f by 0.22 eV.", "lines": [{"line": "Sn 3d5/2", "atom": "Sn1", "which_is": "Sn bonded to 3 N and C", "atoms_like_it_with_itself": 1, "bond_lengths_ang": {"N": [2.03, 2.04, 2.04], "C": [2.14]}, "binding_energy_eV": {"r²SCAN": 491.47, "HSE06": 491.55, "RPBE": 491.32, "PBEsol": 491.34}, "shifts": [{"from": "free SnMe4's Sn bonded to 4 C", "eV": {"r²SCAN": 0.2, "HSE06": 0.27, "RPBE": 0.2, "PBEsol": 0.16}, "initial-state_part_in_r²SCAN_eV": 0.37, "final-state_part_in_r²SCAN_eV": -0.17}], "in_r²SCAN": {"bader_charge_without_and_with_the_hole_e": [1.95, 2.14]}}, {"line": "C 1s", "atom": "C2", "which_is": "C bonded to 3 H and Sn", "atoms_like_it_with_itself": 1, "bond_lengths_ang": {"H": [1.09, 1.09, 1.09], "Sn": [2.14]}, "binding_energy_eV": {"r²SCAN": 289.92, "HSE06": 289.99, "RPBE": 289.87, "PBEsol": 289.99}, "shifts": [{"from": "free CH4's C bonded to 4 H", "eV": {"r²SCAN": -0.92, "HSE06": -0.85, "RPBE": -0.97, "PBEsol": -0.85}, "initial-state_part_in_r²SCAN_eV": 0.62, "final-state_part_in_r²SCAN_eV": -1.54}], "in_r²SCAN": {"bader_charge_without_and_with_the_hole_e": [-0.38, -1.22]}}, {"line": "C 1s", "atom": "C3", "which_is": "C bonded to 3 H and N", "atoms_like_it_with_itself": 6, "bond_lengths_ang": {"H": [1.09, 1.1, 1.1], "N": [1.45]}, "binding_energy_eV": {"r²SCAN": 290.85, "HSE06": 290.86, "RPBE": 290.77, "PBEsol": 290.83}, "shifts": [{"from": "free CH4's C bonded to 4 H", "eV": {"r²SCAN": 0.01, "HSE06": 0.02, "RPBE": -0.07, "PBEsol": -0.01}, "initial-state_part_in_r²SCAN_eV": 0.87, "final-state_part_in_r²SCAN_eV": -0.86}], "in_r²SCAN": {"bader_charge_without_and_with_the_hole_e": [0.35, -0.74], "range_of_the_like_atoms'_initial-state_shifts_from_this_one_eV": [-0.04, 0.13]}}, {"line": "N 1s", "atom": "N4", "which_is": "N bonded to 2 C and Sn", "atoms_like_it_with_itself": 3, "bond_lengths_ang": {"C": [1.45, 1.45], "Sn": [2.04]}, "binding_energy_eV": {"r²SCAN": 403.24, "HSE06": 403.31, "RPBE": 403.19, "PBEsol": 403.41}, "shifts": [{"from": "free NH3's N bonded to 3 H", "eV": {"r²SCAN": -2.28, "HSE06": -2.21, "RPBE": -2.33, "PBEsol": -2.11}, "initial-state_part_in_r²SCAN_eV": -0.05, "final-state_part_in_r²SCAN_eV": -2.23}], "in_r²SCAN": {"bader_charge_without_and_with_the_hole_e": [-1.3, -1.19]}}], "agreement_of_the_functionals": {"shifts_whose_sign_they_agree_on": 3, "shifts_whose_sign_they_disagree_on": 0, "other_shifts_within_0.1_eV_of_zero_in_one_or_more": 1, "their_mean_span": "0.14 eV, or 16% of the shifts' mean size"}, "structure": {"about": "In Å. The atoms with lines are numbered.", "atoms": ["Sn1 0.00 0.00 0.00", "C2 -1.96 -0.43 -0.75", "C3 1.71 2.47 0.07", "N4 0.41 1.97 -0.33", "H -1.99 -0.31 -1.83", "H -2.68 0.25 -0.29", "H -2.23 -1.46 -0.49", "C 2.70 -1.28 -0.36", "N 1.30 -1.40 -0.72", "C 1.12 -1.92 -2.06", "H 3.27 -0.64 -1.05", "H 2.80 -0.86 0.64", "H 3.18 -2.26 -0.36", "H 0.06 -2.00 -2.30", "H 1.55 -2.93 -2.13", "H 1.60 -1.31 -2.84", "C -0.08 2.61 -1.53", "H 2.06 1.95 0.97", "H 1.65 3.54 0.31", "H 2.48 2.36 -0.71", "H -1.06 2.22 -1.81", "H -0.20 3.69 -1.36", "H 0.59 2.50 -2.39", "C 0.50 -1.42 2.61", "N 0.41 -0.12 1.98", "C -0.10 0.89 2.88", "H 0.87 -2.16 1.90", "H 1.20 -1.39 3.45", "H -0.46 -1.78 3.00", "H -0.18 1.85 2.36", "H -1.10 0.64 3.29", "H 0.57 1.02 3.73"]}, "run_times": ["the ground state of a molecule in VASP, in PBEsol and then RPBE and then r²SCAN and then HSE06 (32 atoms): 467 s on 16 vCPUs (AMD EPYC).", "a core hole of a molecule in VASP, in PBEsol and then RPBE and then r²SCAN and then HSE06, 4 runs (32 atoms): 225 to 282 s each on 16 vCPUs (AMD EPYC, Intel Xeon)."]}